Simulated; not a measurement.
{"formula": "ScTiIr", "space_group": "P-62m", "property": "magnetic ground state among collinear orders", "method": {"name": "r²SCAN", "program": "dft", "known_error": "On metals with no moment on V to Ni or in an f shell in our tests, it told rightly whether a magnet has a net moment or is an antiferromagnet in 4 of 7, gave moments to 7 of 18 that have no magnetic order, and made weak magnets' moments several times too large. Its competing phases and elements may have used any of our builds. Put on one zero, their energies agreed within 0.13 meV per atom in nine of ten, but about one magnetic run in fifty ended in another state."}, "notes": ["The values leave out spin–orbit coupling."], "caution": "Some of these results are doubtful; see the notes after them.", "values": {"magnetic_order": "none", "kind_of_order_is_decided_in_this_method": true, "net_moment_μB_per_formula_unit": 0.0}, "structure": {"cell": {"a": 6.556, "c": 4.37}, "sites": [["Sc", "3f", 0.4233, 0, 0], ["Ti", "3g", 0.7483, 0, 0.5], ["Ir", "1a", 0, 0, 0], ["Ir", "2d", "1/3", "2/3", 0.5]], "relaxed_in": "r²SCAN", "starting_structure": "a calculated one from the Alexandria database"}, "ground_state": {"method": "r²SCAN", "program": "dft", "energy_above_hull_meV_per_atom": 49}, "notes_on_the_results": {"notes": ["The crystal lies 49 meV per atom above another structure of this formula, one built by analogy with a form of ScIrGe, in space group Pnma.", "No lower state came from starting with parallel or opposed spins."]}}